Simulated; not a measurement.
{"formula": "Zn2TeSe", "space_group": "P3m1", "property": "vacancy", "of": {"defect": "Zn vacancy", "site": ["Zn", "1b", "1/3", "2/3", 0.4679], "charge": 0}, "method": {"name": "r²SCAN+rVV10 supercell, relaxed in a fixed cell", "program": "dft", "known_error": "In 25 pure metals the vacancy's energy was 0.3 eV from the measured one on average and up to 1.1 eV off, and five vacancies other than O's in compounds with a gap were 0.2 to 1.1 eV too low; no alloy or metallic compound was checked, and of magnetic compounds only two oxides, whose O vacancies were 0.3 and 0.9 eV too high."}, "notes": ["It is in a supercell of 72 atoms that repeats every 12.4 Å.", "In the compound the chemical potential of Zn is at most its element's, and wherever it is lower, the vacancy costs less by as much.", "This functional tends to spread holes that may really be localised, with a distortion and a deep level, and no starting structure was made to localise a single one.", "Only the neutral defect was calculated, though in a crystal with a gap a charged one may cost less.", "An element's sites are numbered in the order in which the structure lists them.", "The values leave out spin–orbit coupling.", "The remaining notes are on the crystal's structure and ground state.", "Without spin–orbit coupling, a narrow gap in r²SCAN+rVV10 of a compound of Sb, Te, Hg or Tl can be too wide as well as too narrow.", "With spin–orbit coupling a gap in r²SCAN+rVV10 is usually too narrow, so it needn't be nearer the real one than the gap without."], "caution": "The crystal's structure or ground state is in some doubt; see the notes after the results.", "structure": {"cell": {"a": 4.139, "c": 6.809}, "sites": [["Zn", "1a", 0, 0, 0], ["Zn", "1b", "1/3", "2/3", 0.4679], ["Te", "1a", 0, 0, 0.613], ["Se", "1b", "1/3", "2/3", 0.1092]], "relaxed_in": "r²SCAN+rVV10", "starting_structure": "a calculated one from the Alexandria database"}, "values": {"formation_energy_with_its_atom_put_in_its_element_eV": 2.22, "the_same_with_no_atom_moved_eV": 2.66, "element_as": "hcp Zn (space group P6_3/mmc)", "change_of_net_moment_muB": 0.0}, "ground_state": {"method": "r²SCAN+rVV10", "program": "dft", "energy_above_hull_meV_per_atom": 36, "magnetic_order": "none"}, "notes_on_the_results": {"notes": ["Of the sites that DFT relaxed, the cheapest is Zn2.", "Relaxing moves the nearest atoms: 1 Se by 0.15 Å inwards; 3 Te by 0.23 Å inwards.", "The crystal's gap in r²SCAN+rVV10 is 1.00 eV, and the vacancy leaves 2.0 holes in the valence band or near it. Electrons or holes crowd the band of so small a cell, and an estimate of that, 0.09 eV, has been taken off the energy.", "A learned potential (PET-OMat) gave DFT its first guesses, and found no other low minimum by pushing the atoms around this vacancy. Four further starting structures for DFT had a new bond between two of the vacancy's anions. Those gave no clearly lower form. Also relaxed: Zn1 from its first guess, 0.13 eV higher (its largest move is Te's 0.24 Å); Zn1 from a starting structure with bonded anions, 1.65 eV higher (its largest move is Se's 0.87 Å and its shortest new contact is Se–Se at 2.44 Å).", "The remaining notes are on the crystal's structure and ground state.", "Another structure of this formula, one from Alexandria in space group I-42d, lies 22 meV per atom below the crystal."]}, "run_times": {"this_property": ["The learned potential PET-OMat, relaxations of a supercell with a vacancy (71 atoms, 2 defect positions): 31 s on 16 vCPUs (Intel Xeon).", "r²SCAN+rVV10 relaxation in a fixed cell, 7 runs (9 k-points): from 66 s (71 atoms, 6 steps) to 5.6 min (71 atoms, 7 steps) on 16 vCPUs (Intel Xeon), summing to 22 min.", "r²SCAN+rVV10 single point, 16 runs (71 atoms): from 25 s (9 k-points) to 6.5 min (9 k-points, spin-polarised) on 16 vCPUs (Intel Xeon), summing to 40 min.", "r²SCAN+rVV10 single point, 2 runs (4 atoms): 7 s (486 k-points) and 8 s (162 k-points) on 4 vCPUs (Intel Xeon).", "Together these used 17 vCPU-hours.", "Its runs, timed or not, include those on the perfect crystal, but not any shared ones behind its element's energy."]}}